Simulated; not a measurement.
{"formula": "Zr2Cu3Ga", "space_group": "Fmmm", "property": "plasma frequency and Fermi velocity", "method": {"name": "r²SCAN", "program": "The DFT code and BoltzTraP2 26.3.1", "known_error": "In our tests on 28 metals, its plasma frequencies missed the measured ones by 13% in the median and were mostly too high, most of all in the magnets Fe and FeSn, at 1.7 and 2.6 times the measured."}, "notes": ["BoltzTraP2 interpolated the bands from 3564 irreducible k-points. The sums over the Fermi surface are at 300 K, without spin–orbit coupling. The plasma frequency is Drude's, unscreened. All electrons are taken to have one mean free path λ, which isn't calculated. Correlations that make electrons heavier are left out."], "structure": {"cell": {"a": 6.001, "b": 8.542, "c": 14.799}, "sites": [["Zr", "8f", 0.25, 0.25, 0.25], ["Zr", "8g", 0.2423, 0, 0], ["Cu", "8i", 0, 0, 0.1665], ["Cu", "16m", 0, 0.2505, 0.0831], ["Ga", "8i", 0, 0, 0.3339]], "relaxed_in": "r²SCAN", "starting_structure": "a calculated one from the Alexandria database"}, "values": {"plasma_frequency_eV": 4.25, "rms_fermi_velocity_1e5_m_per_s": 3.99, "resistivity_times_mean_free_path_1e-16_ohm_m2": 11.5, "lowest_plasma_frequency_eV": 3.02, "highest_plasma_frequency_eV": 5.95, "resistivity_times_mean_free_path_along_best_axis_1e-16_ohm_m2": 5.96, "resistivity_times_mean_free_path_along_worst_axis_1e-16_ohm_m2": 22.3}, "ground_state": {"method": "r²SCAN", "program": "dft", "energy_above_hull_meV_per_atom": 73, "magnetic_order": "none"}, "notes_on_the_results": {"notes": ["The plasma frequency is 5.95 eV along a, 3.13 along b and 3.02 along c, with a root mean square of 4.25. On their own k-mesh, these sums have 0.69 states per eV and atom at the Fermi level.", "The resistivity times λ is 5.96 × 10⁻¹⁶ Ω m² along a, 20.3 along b and 22.3 along c, with a harmonic mean of 11.5."]}, "run_times": {"this_property": ["r²SCAN single point with band energies, 13 runs (12 atoms, 240 k-points): from 12 s (bands at 77 k-points) to 46 s (bands at 891 k-points) on 16 vCPUs (AMD EPYC), summing to 6.2 min.", "BoltzTraP2, band interpolation and Boltzmann transport, 4 runs (12 atoms): from 3 s (8 bands, 77 irreducible k-points) to 9 s (9 bands, 1,240 irreducible k-points) on 4 vCPUs (Intel Xeon), summing to 20 s.", "BoltzTraP2, band interpolation and Boltzmann transport (12 atoms, 9 bands, 3,564 irreducible k-points): 38 s on 32 vCPUs (AMD EPYC).", "Together these used 2.0 vCPU-hours."]}}